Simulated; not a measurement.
{"formula": "Mg2(PO4)Cl", "space_group": "Pna2_1", "property": "large polarons", "method": {"name": "r²SCAN, by Fröhlich's model and Feynman's solution of it, from the band masses, the Born charges and the vibrations at Γ", "program": "dft", "known_error": "In our tests on six simple semiconductors and halides, the electrons' coupling lay within 20% of the value that follows from measurements in five (listed by Devreese, arXiv:cond-mat/0004497) and was half of it in CuCl (whose measured phonon we took from memory), and holes, edges of d or f bands and compounds of Pb, Bi or Po weren't tested."}, "notes": ["Masses are in electron masses, at the polar phonons' energy from each band edge, and α is the Fröhlich coupling. The model leaves out short-range forces, which can trap a carrier whatever its α.", "Here k is in the reciprocal vectors of the cell that is given.", "The remaining notes are on the crystal's structure and ground state.", "The gap in r²SCAN is typically 20 to 30% too narrow, by our tests."], "structure": {"cell": {"a": 10.961, "b": 7.913, "c": 4.812}, "sites": [["Mg", "4a", 0.1213, 0.0978, 0], ["Mg", "4a", 0.1276, 0.6644, 0.007], ["P", "4a", 0.167, 0.88, 0.4516], ["O", "4a", 0.0425, 0.8781, 0.2945], ["O", "4a", 0.1521, 0.8808, 0.7679], ["O", "4a", 0.2305, 0.0405, 0.3457], ["O", "4a", 0.2335, 0.7215, 0.3465], ["Cl", "4a", 0.0623, 0.3775, 0.2544]], "relaxed_in": "r²SCAN", "starting_structure": "a calculated one from the Materials Project"}, "values": {"electron_frohlich_coupling": 2.36, "electron_polaron_binding_meV": 151, "electron_polaron_mass_m_e": 0.69, "hole_frohlich_coupling": null, "hole_polaron_binding_meV": null, "hole_polaron_mass_m_e": null, "mean_longitudinal_polar_phonon_meV": 62}, "ground_state": {"method": "r²SCAN", "program": "dft", "energy_above_hull_meV_per_atom": 3, "magnetic_order": "none"}, "notes_on_the_results": {"notes": ["ε∞ is 2.64 and ε₀ is 6.86, and 1/ε∞ − 1/ε₀, as a mean over directions, is 0.232. The longitudinal polar modes that screen most lie between 30 and 139 meV. One mean stands for them only roughly.", "Electrons, at Γ: the conductivity mass is 0.43, and α uses ⟨√m⟩² = 0.43. Summed over the polar modes, α is 2.36, and with a mean phonon of 62 meV the length √(ħ/2mω) is 12.0 Å. The polaron is bound by 151 meV, and its mass is 0.69.", "Holes, at a point near k = (0.5, 0.5, 0.27): the conductivity mass is 18, and α uses ⟨√m⟩² = 20. Summed over the polar modes, α is 16.03, and with a mean phonon of 62 meV the length √(ħ/2mω) is 1.7 Å. The polaron is bound by 1870 meV, and its mass is 27000. The polaron's binding and mass are unsure, since so strongly coupled a carrier may well trap itself and hop, which a large polaron's model doesn't describe. None of these numbers for the holes counts as a value, since in r²SCAN another valley at a point near k = (0.34, 0, 0.36), or a flat stretch of the band, lies within 0.05 eV of their edge, and the model leaves that out."]}, "run_times": {"this_property": ["r²SCAN DFPT Γ-point phonons, permittivity and Born charges with their ground state (32 atoms, 45 k-points, further k-points of its own for the field's response): 2.7 min on 16 vCPUs (Intel Xeon).", "r²SCAN single point with band energies, 4 runs (32 atoms, 45 k-points): from 17 s (bands at 10 k-points) to 1.9 min (bands at 106 k-points) on 16 vCPUs (Intel Xeon), summing to 3.2 min.", "r²SCAN single point with band energies (32 atoms, 45 k-points, bands at 1 k-point): 13 s on 4 vCPUs (AMD EPYC).", "Together these used 96 vCPU-minutes."]}}